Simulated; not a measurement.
{"formula": "KNa(BH4)2", "space_group": "R-3m", "property": "relaxed structure and formation energy", "method": {"name": "r²SCAN", "program": "dft", "known_error": "On compounds other than oxides and halides in our tests, it missed measured formation enthalpies by 0.06 eV per atom and volumes by 1.6% on average. Its competing phases and elements may have used any of our builds. Put on one zero, their energies agreed within 0.13 meV per atom in nine of ten, but about one magnetic run in fifty ended in another state."}, "notes": ["A learned potential took the relaxation's first steps, and DFT finished it. No distortion of lower symmetry was looked for, except any that an order of spins or orbitals brings, so the crystal may be unstable against one.", "The hull is built from a list of measured and predicted phases of these elements, in the same method. Most of those were relaxed by a learned potential and then loosely by DFT, which in a few left the potential's cell as it was.", "The formation energy leaves out zero-point energy, which matters with so much hydrogen.", "A label such as H1 counts that element's sites, in the structure's order.", "The formation energy is relative to bcc K, bcc Na, α-rhombohedral B and H₂ molecules.", "The relaxed crystal is itself among the listed phases, one from the Materials Project.", "The gap in r²SCAN is typically 20 to 30% too narrow, by our tests."], "structure": {"cell": {"a": 4.587, "c": 20.235}, "sites": [["K", "3a", 0, 0, 0], ["Na", "3b", 0, 0, 0.5], ["B", "6c", 0, 0, 0.2384], ["H", "6c", 0, 0, 0.1782], ["H", "18h", 0.1447, 0.8553, 0.2592]], "relaxed_in": "r²SCAN", "before_relaxation": {"source": "a calculated one from the Materials Project", "space_group": "R-3m", "cell": {"a": 4.599, "c": 20.969}, "sites": [["K", "3a", 0, 0, 0], ["Na", "3b", 0, 0, 0.5], ["B", "6c", 0, 0, 0.2387], ["H", "6c", 0, 0, 0.1803], ["H", "18h", 0.1453, 0.8547, 0.2587]]}}, "values": {"formation_energy_eV_per_atom": -0.418, "energy_above_hull_meV_per_atom": 1, "cohesive_energy_eV_per_atom": 3.17, "band_gap_eV": 6.84, "gap_is_direct": false, "least_direct_gap_eV": 7.06, "density_g_per_cm3": 1.24, "volume_Å3_per_atom": 10.24, "magnetic_order": "none", "dimensions_of_bonding": 3, "is_polar": false, "nearest_neighbours_Å": {"B–H": 1.22, "Na–H": 2.4, "K–H": 2.75}, "neighbours": {"K": "12 H at 2.75 Å", "Na": "12 H (6 at 2.40 and 6 at 2.66 Å)", "B": "4 H at 1.22 Å", "H1": "1 B at 1.22 Å and 3 Na at 2.66 Å", "H2": "1 B at 1.22 Å, 1 Na at 2.40 Å and 2 K at 2.75 Å"}, "lowest_mixture_of_other_formulas": [{"formula": "KBH4", "space_group": "P4_2/nmc", "share_of_atoms": 0.5, "formation_energy_eV_per_atom": -0.455, "structure_is_from": "the Materials Project"}, {"formula": "NaBH4", "space_group": "P4_2/nmc", "share_of_atoms": 0.5, "formation_energy_eV_per_atom": -0.383, "structure_is_from": "the Materials Project"}], "energy_above_that_mixture_meV_per_atom": 1}, "notes_on_the_results": {"notes": ["Through its 12 H, Na shares edges with 6 Na and 6 B. Through its 4 H, B shares edges with 3 Na. That count leaves out K.", "Only estimates put some other structures of this formula higher, so one may still be lower. They rest on stored DFT results in the DFT code's r²SCAN+rVV10, shifted by a fit to the scale of the DFT code's r²SCAN. Only the shift depends on structures that a learned potential relaxed. The nearest are in space groups R-3 and P3m1, and are estimated to lie about 10 and 10 meV per atom higher.", "No moments survive from a start with parallel spins.", "The band gap is indirect, from a point near k = (0.1, 0, 0) to the zone-boundary point k = (0, 0.5, 1). The least direct gap lies at a point near k = (0, 0.31, 1.38). Here k is in the reciprocal axes of the conventional cell."]}, "run_times": {"relaxation_and_ground_state": ["r²SCAN single point, 2 runs (12 atoms): 5 s (108 k-points, spin-polarised) and 6 s (320 k-points) on 4 vCPUs (Intel Xeon).", "r²SCAN relaxation (12 atoms, 108 k-points, 7 steps): 10 s on 4 vCPUs (Intel Xeon).", "r²SCAN single point with band energies, 3 runs (12 atoms, 108 k-points): from 6 s (bands at 69 k-points) to 7 s (bands at 27 k-points) on 4 vCPUs (Intel Xeon), summing to 19 s.", "Together these used 2.7 vCPU-minutes."]}}